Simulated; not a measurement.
{"formula": "NiP4O11", "space_group": "P-1", "property": "a calculation that gave no result", "of": {"calculation": "magnetocrystalline anisotropy", "settings": {"functional": "r2SCAN", "self-consistent": false}}, "method": {"name": "magnetocrystalline anisotropy, for the crystal as relaxed in r²SCAN+U (U = 2.4 eV on Ni)", "program": "dft"}, "notes": ["The remaining notes are on the crystal's structure and ground state.", "A real form can lie above another if it is made at high pressure or temperature. DFT can also misrank two forms, as r²SCAN puts rutile above anatase, and hcp Co above bcc.", "In our tests on oxides of divalent Mn or Ni, the gap in r²SCAN with a U was mostly too narrow, by up to 1.8 eV.", "r²SCAN+U can choose the wrong magnetic order, or give one to a crystal that really has none."], "caution": "The crystal's structure or ground state is in some doubt; see the notes after the results.", "structure": {"cell": {"a": 9.082, "b": 9.118, "c": 10.604, "alpha": 108.9, "beta": 108.04, "gamma": 91.09}, "sites": [["Ni", "2i", 0.2296, 0.2716, 0.0037], ["Ni", "2i", 0.256, 0.7823, 0.5182], ["P", "2i", 0.0902, 0.9011, 0.257], ["P", "2i", 0.0919, 0.2272, 0.4136], ["P", "2i", 0.0915, 0.4502, 0.2548], ["P", "2i", 0.2399, 0.5725, 0.8892], ["P", "2i", 0.2618, 0.917, 0.0553], ["P", "2i", 0.4139, 0.1088, 0.786], ["P", "2i", 0.435, 0.2498, 0.573], ["P", "2i", 0.442, 0.5915, 0.7268], ["O", "2i", 0.031, 0.7597, 0.5238], ["O", "2i", 0.0607, 0.2008, 0.8103], ["O", "2i", 0.0685, 0.0839, 0.2754], ["O", "2i", 0.0817, 0.3352, 0.1159], ["O", "2i", 0.0878, 0.5203, 0.7557], ["O", "2i", 0.1316, 0.3692, 0.3745], ["O", "2i", 0.1779, 0.8617, 0.1416], ["O", "2i", 0.1953, 0.6, 0.3236], ["O", "2i", 0.1955, 0.0353, 0.9974], ["O", "2i", 0.2023, 0.9099, 0.3945], ["O", "2i", 0.2451, 0.5102, 0.0012], ["O", "2i", 0.2509, 0.2237, 0.5286], ["O", "2i", 0.2617, 0.7584, 0.9354], ["O", "2i", 0.2898, 0.9808, 0.6873], ["O", "2i", 0.313, 0.6476, 0.6381], ["O", "2i", 0.3723, 0.5245, 0.8248], ["O", "2i", 0.3907, 0.2337, 0.9053], ["O", "2i", 0.4059, 0.312, 0.1877], ["O", "2i", 0.436, 0.9707, 0.1513], ["O", "2i", 0.479, 0.4301, 0.6293], ["O", "2i", 0.4886, 0.1955, 0.7029], ["O", "2i", 0.4976, 0.8236, 0.5375]], "relaxed_in": "r²SCAN+U (U = 2.4 eV on Ni)", "starting_structure": "a measured one from the Crystallography Open Database"}, "ground_state": {"method": "r²SCAN+U", "program": "dft", "energy_above_hull_meV_per_atom": 6, "magnetic_order": "ferromagnetic", "kind_of_order_is_decided_in_this_method": false}, "notes_on_the_results": {"notes": ["The anisotropy is not settled, since the spins' response to spin–orbit coupling comes out unstable. An unstable response may be the method's fault, or the calculated collinear order may be no minimum.", "The remaining notes are on the crystal's structure and ground state.", "The crystal lies 6 meV per atom above another structure of this formula, a measured one (COD 2003539) in space group P2_1/c.", "The magnetic order is undecided, since the lowest states are too close to rank with confidence."]}, "run_times": {"this_calculation": ["r²SCAN single point with force-theorem magnetic anisotropy, stopped by an error, 2 runs (64 atoms, 18 k-points, spin-polarised): 4.2 to 5.1 min each on 16 vCPUs (AMD EPYC).", "r²SCAN single point with force-theorem magnetic anisotropy, stopped by an error (64 atoms, 18 k-points, spin-polarised): 3.7 min on 32 vCPUs (AMD EPYC).", "Together these used 4.5 vCPU-hours."]}}